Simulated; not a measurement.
{"formula": "Ba2Ca2Sb2S", "space_group": "I4/mmm", "property": "relaxed structure and formation energy", "method": {"name": "r²SCAN+rVV10", "program": "dft", "known_error": "On compounds with a large volume per atom in our tests, it missed measured formation enthalpies by 0.06 eV per atom and volumes by 1.7% on average. Its competing phases and elements may have used one too. Put on one zero, their energies agreed within 0.13 meV per atom in nine of ten, but about one magnetic run in fifty ended in another state."}, "notes": ["A learned potential took the relaxation's first steps, and DFT finished it. No distortion of lower symmetry was looked for, except any that an order of spins or orbitals brings, so the crystal may be unstable against one.", "The values with spin–orbit coupling rest on a further run, with no atom moved. All the others leave it out.", "The hull is built from a list of measured and predicted phases of these elements, in the same method. Most of those were relaxed by a learned potential and then loosely by DFT, which in a few left the potential's cell as it was.", "The formation energy is relative to bcc Ba, fcc Ca, rhombohedral Sb and orthorhombic S₈.", "Our list of phases has no other structure of this formula, so none was compared.", "Without spin–orbit coupling, a narrow gap in r²SCAN+rVV10 of a compound of Sb, Te, Hg or Tl can be too wide as well as too narrow.", "With spin–orbit coupling a gap in r²SCAN+rVV10 is usually too narrow, so it needn't be nearer the real one than the gap without."], "structure": {"cell": {"a": 5.221, "c": 17.949}, "sites": [["Ba", "4e", 0, 0, 0.1742], ["Ca", "4c", 0, 0.5, 0], ["Sb", "4e", 0, 0, 0.3738], ["S", "2a", 0, 0, 0]], "relaxed_in": "r²SCAN+rVV10", "before_relaxation": {"source": "a calculated one from the Alexandria database", "space_group": "I4/mmm", "cell": {"a": 5.263, "c": 18.128}, "sites": [["Ba", "4e", 0, 0, 0.1741], ["Ca", "4c", 0, 0.5, 0], ["Sb", "4e", 0, 0, 0.3737], ["S", "2a", 0, 0, 0]]}}, "values": {"formation_energy_eV_per_atom": -1.641, "energy_above_hull_meV_per_atom": 0, "cohesive_energy_eV_per_atom": 4.15, "band_gap_eV": 0.85, "gap_is_direct": true, "least_direct_gap_eV": 0.85, "density_g_per_cm3": 4.28, "volume_Å3_per_atom": 34.94, "magnetic_order": "none", "formation_energy_with_spin_orbit_eV_per_atom": -1.641, "band_gap_with_spin_orbit_eV": 0.66, "least_direct_gap_with_spin_orbit_eV": 0.66, "dimensions_of_bonding": 3, "is_polar": false, "nearest_neighbours_Å": {"Ca–S": 2.61, "Ba–S": 3.13, "Ca–Sb": 3.46}, "neighbours": {"Ba": "1 S at 3.13 Å and 5 Sb (1 at 3.58 and 4 at 3.79 Å)", "Ca": "2 S at 2.61 Å (180° apart) and 4 Sb at 3.46 Å", "Sb": "4 Ca at 3.46 Å and 5 Ba (1 at 3.58 and 4 at 3.79 Å)", "S": "4 Ca at 2.61 Å and 2 Ba at 3.13 Å [SCa₄Ba₂ octahedron]"}, "shortest_distances_of_other_pairs_Å": {"Ca–Ca": 3.69}, "lowest_mixture_of_other_formulas": [{"formula": "BaCa2Sb2", "space_group": "P-3m1", "share_of_atoms": 0.408, "formation_energy_eV_per_atom": -1.281, "structure_is_by_analogy": true}, {"formula": "Ba10Sb6S", "space_group": "P-31m", "share_of_atoms": 0.347, "formation_energy_eV_per_atom": -1.446, "structure_is_from": "our own calculations"}, {"formula": "CaS", "space_group": "Fm-3m", "share_of_atoms": 0.245, "formation_energy_eV_per_atom": -2.485, "structure_is_from": "the Materials Project"}], "energy_above_that_mixture_meV_per_atom": -8}, "notes_on_the_results": {"notes": ["The relaxed crystal is itself among the listed phases, one from Alexandria.", "No moments survive from a start with parallel spins.", "The band gap is direct, at the zone-boundary point k = (0, 0, 1). Here k is in the reciprocal axes of the conventional cell."]}, "run_times": {"relaxation_and_ground_state": ["The learned potential PET-MAD, first guess at the structure, which DFT may not use (7 atoms): 18 s on 4 vCPUs (AMD EPYC).", "r²SCAN+rVV10 single point, 3 runs (7 atoms): from 8 s (147 k-points) to 10 s (36 k-points, spin-polarised) on 4 vCPUs (AMD EPYC), summing to 26 s.", "r²SCAN+rVV10 relaxation (7 atoms, 72 k-points, 6 steps): 12 s on 4 vCPUs (AMD EPYC).", "r²SCAN+rVV10 single point with band energies, 2 runs (7 atoms, 100 k-points): 9 s (bands at 10 k-points) and 15 s (bands at 61 k-points) on 4 vCPUs (AMD EPYC).", "r²SCAN+rVV10+SOC single point with band energies, 2 runs (7 atoms, 75 k-points): 7 s (bands at 9 k-points) and 11 s (with a search for the band edges over many further k-points) on 16 vCPUs (AMD EPYC).", "Together these used 10 vCPU-minutes."]}}